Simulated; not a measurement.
{"formula": "BiCrGeO6", "space_group": "P4_2nm", "property": "electric field gradients and quadrupole couplings", "method": {"name": "r²SCAN+U (U = 1 eV on Cr)", "program": "dft", "known_error": "In our tests on 74 crystals, none a known magnet or with a U, 83 quadrupole couplings lay typically 10% from the measured ones, but small ones can be far off, and in four salts with nearly degenerate d orbitals Fe's Mössbauer splittings were mostly 1.6 to 3 times too large."}, "notes": ["The gradients are for atoms at rest. Vzz is the tensor's principal value of largest size. A coupling is the size of eQVzz/h, for the isotope's tabulated quadrupole moment Q (Stone, IAEA, INDC(NDS)-0833, 2021, and for Bi arXiv:2503.19488). A site's number counts its element's sites in the structure's order. The gradients are calculated with harder PAW data than usual, which can change the gradients at elements other than Bi by about a tenth.", "Spin–orbit coupling is left out, which can move the gradients at and beside Bi. In our tests it moved some heavy elements' by next to nothing, and Bi's in Bi₂Se₃ by over half.", "The gradients are those of the magnetic state, whose order, uneven filling of the orbitals or slight distortion can give a site a gradient or an asymmetry that the structure's symmetry forbids. Where it makes a site's atoms differ, the largest is given. An NQR line leaves out the hyperfine field of that order, which would split it.", "The remaining notes are on the crystal's structure and ground state.", "In our tests on oxides, the gap in r²SCAN with a U missed measured ones by 0.5 eV on average, and was about as often too wide as too narrow.", "r²SCAN+U can choose the wrong magnetic order, or give one to a crystal that really has none."], "structure": {"cell": {"a": 4.622, "c": 9.208}, "sites": [["Bi", "2a", 0, 0, 0], ["Cr", "2a", 0, 0, 0.3327], ["Ge", "2a", 0, 0, 0.6667], ["O", "4c", 0.1795, 0.1795, 0.5056], ["O", "4c", 0.1956, 0.1956, 0.8194], ["O", "4c", 0.206, 0.206, 0.1741]], "relaxed_in": "r²SCAN+U (U = 1 eV on Cr)", "starting_structure": "a calculated one from the Alexandria database"}, "values": {"sites": {"Bi": {"Vzz_1e21_V_per_m2": -12.8, "asymmetry": 0.8, "Vzz_axis": "along c", "isotope": "209Bi", "quadrupole_coupling_size_MHz": 131, "highest_NQR_line_MHz": 20.6}, "Cr": {"Vzz_1e21_V_per_m2": 0.99, "asymmetry": 0.1, "isotope": "53Cr", "quadrupole_coupling_size_MHz": 3.58, "highest_NQR_line_MHz": 1.79}, "Ge": {"Vzz_1e21_V_per_m2": -2.98, "asymmetry": 0.32, "isotope": "73Ge", "quadrupole_coupling_size_MHz": 14.1, "highest_NQR_line_MHz": 2.34}, "O1": {"Vzz_1e21_V_per_m2": -11.2, "asymmetry": 0.61, "isotope": "17O", "quadrupole_coupling_size_MHz": 6.93, "highest_NQR_line_MHz": 1.96}, "O2": {"Vzz_1e21_V_per_m2": -12.6, "asymmetry": 0.36, "isotope": "17O", "quadrupole_coupling_size_MHz": 7.82, "highest_NQR_line_MHz": 2.29}, "O3": {"Vzz_1e21_V_per_m2": -13.1, "asymmetry": 0.59, "isotope": "17O", "quadrupole_coupling_size_MHz": 8.08, "highest_NQR_line_MHz": 2.29}}}, "ground_state": {"method": "r²SCAN+U", "program": "dft", "energy_above_hull_meV_per_atom": 97, "magnetic_order": "antiferromagnetic"}, "notes_on_the_results": {"notes": ["By Löwdin's projections, Bi's p orbital along the axis of Vzz holds 0.54 electrons, and the two across it 0.55 each on average. These counts move charge from anions to cations, so they compare only between sites with like neighbours, and to about 0.03 electron. In our tests an imbalance of under 0.2 electron followed the gradient poorly."]}, "run_times": {"this_property": ["r²SCAN+U single point with electric field gradients (18 atoms, 192 k-points, spin-polarised, 800 eV cutoff): 54 s on 16 vCPUs (AMD EPYC).", "r²SCAN+U single point (18 atoms, 192 k-points, spin-polarised): 29 s on 16 vCPUs (AMD EPYC).", "Together these used 22 vCPU-minutes."]}}